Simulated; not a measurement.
{"formula": "Sc2Ir3PtSi4", "space_group": "P-4m2", "property": "relaxed structure and formation energy", "method": {"name": "r²SCAN", "program": "our DFT code", "known_error": "On alloys and other crystals with few anions or none in our tests, it missed measured formation enthalpies by 0.05 eV per atom and volumes by 1.5% on average. Its competing phases and elements may have used any of our builds. Put on one zero, their energies agreed within 0.13 meV per atom in nine of ten, but about one magnetic run in fifty ended in another state."}, "notes": ["A learned potential took the relaxation's first steps, and DFT finished it. No distortion of lower symmetry was looked for, except any that an order of spins or orbitals brings, so the crystal may be unstable against one.", "The values with spin–orbit coupling rest on a further run, with no atom moved. All the others leave it out. In our tests on six compounds, our DFT code and VASP differed by 0.01 eV per atom on average in the coupling's effect on the formation energy.", "The hull is built from a list of measured and predicted phases of these elements, in the same method. Most of those were relaxed by a learned potential and then loosely by DFT, which in a few left the potential's cell as it was.", "In our tests the cohesive energies of 22 transition metals missed by 0.4 eV per atom on average, and a compound carries its elements' errors in proportion.", "The states at the Fermi level are averaged over about 0.1 eV.", "A label such as Ir1 counts that element's sites, in the structure's order.", "The formation energy is relative to hcp Sc (ferromagnetic in r²SCAN, unlike the real metal; the moments lower that metal by about 40 meV per Sc atom), fcc Ir, fcc Pt and diamond Si.", "Our list of phases has no other structure of this formula, so none was compared."], "structure": {"cell": {"a": 3.981, "c": 10.014}, "sites": [["Sc", "2g", 0, 0.5, 0.2574], ["Ir", "1a", 0, 0, 0], ["Ir", "2g", 0, 0.5, 0.6324], ["Pt", "1b", 0.5, 0.5, 0], ["Si", "1c", 0.5, 0.5, 0.5], ["Si", "1d", 0, 0, 0.5], ["Si", "2g", 0, 0.5, 0.8619]], "relaxed_in": "r²SCAN", "before_relaxation": {"source": "a calculated one from the Alexandria database", "space_group": "P-4m2", "cell": {"a": 4.008, "c": 10.062}, "sites": [["Sc", "2g", 0, 0.5, 0.2581], ["Ir", "1a", 0, 0, 0], ["Ir", "2g", 0, 0.5, 0.6317], ["Pt", "1b", 0.5, 0.5, 0], ["Si", "1c", 0.5, 0.5, 0.5], ["Si", "1d", 0, 0, 0.5], ["Si", "2g", 0, 0.5, 0.8616]]}}, "values": {"formation_energy_eV_per_atom": -1.026, "energy_above_hull_meV_per_atom": 39, "cohesive_energy_eV_per_atom": 6.4, "band_gap_eV": 0.0, "states_at_fermi_level_per_eV_per_atom": 0.32, "unenhanced_sommerfeld_coefficient_mJ_per_K2_per_mol_of_atoms": 0.77, "density_g_per_cm3": 10.19, "volume_Å3_per_atom": 15.87, "magnetic_order": "none", "formation_energy_with_spin_orbit_eV_per_atom": -1.013, "band_gap_with_spin_orbit_eV": 0.0, "states_at_fermi_level_with_spin_orbit_per_eV_per_atom": 0.34, "dimensions_of_bonding": 3, "is_polar": false, "nearest_neighbours_Å": {"Ir–Si": 2.3, "Pt–Si": 2.42, "Sc–Ir": 3.02}, "neighbours": {"Sc": "6 Ir (4 at 3.02 and 2 at 3.26 Å), 8 Si (4 at 3.06 and 4 at 3.14 Å) and 2 Pt at 3.26 Å", "Ir1": "4 Si at 2.42 Å, 4 Pt at 2.82 Å and 4 Sc at 3.26 Å [distorted cuboctahedron]", "Ir2": "5 Si (1 at 2.30 and 4 at 2.39 Å) and 4 Sc at 3.02 Å", "Pt": "4 Si at 2.42 Å, 4 Ir at 2.82 Å and 4 Sc at 3.26 Å [distorted cuboctahedron]", "Si1 and Si2": "4 Ir at 2.39 Å, 4 Si at 2.82 Å and 4 Sc at 3.14 Å [distorted cuboctahedron]", "Si3": "3 Ir (1 at 2.30 and 2 at 2.42 Å), 2 Pt at 2.42 Å and 4 Sc at 3.06 Å"}, "shortest_distances_of_other_pairs_Å": {"Ir–Ir": 3.87, "Sc–Sc": 3.98, "Pt–Pt": 3.98}, "lowest_mixture_of_other_formulas": [{"formula": "ScIr2Si2", "space_group": "I4/mmm", "share_of_atoms": 0.682, "formation_energy_eV_per_atom": -1.058, "structure_is_by_analogy": true}, {"formula": "Sc5Pt9Si7", "space_group": "P-6", "share_of_atoms": 0.191, "formation_energy_eV_per_atom": -1.187, "structure_is_from": "the Materials Project"}, {"formula": "Ir3Si5", "space_group": "P2_1/c", "share_of_atoms": 0.073, "formation_energy_eV_per_atom": -0.666, "structure_is_from": "the Materials Project"}, {"formula": "ScPtSi", "space_group": "Pnma", "share_of_atoms": 0.054, "formation_energy_eV_per_atom": -1.272, "structure_is_from": "the Materials Project"}], "energy_above_that_mixture_meV_per_atom": 39}, "notes_on_the_results": {"notes": ["No lower state came from starting with parallel or opposed spins."]}, "run_times": {"relaxation_and_ground_state": ["The learned potential PET-MAD, first guess at the structure, which DFT may not use (10 atoms): 11 s on 4 vCPUs (AMD EPYC).", "Our DFT code, r²SCAN single point, 11 runs: from 8 s (10 atoms, 196 k-points, spin-polarised, light settings) to 40 s (20 atoms, 98 k-points, spin-polarised, light settings) on 4 vCPUs (AMD EPYC), summing to 3.5 min.", "Our DFT code, r²SCAN single point, 2 runs (20 atoms, spin-polarised, light settings): 18 s (100 k-points) and 29 s (128 k-points) on 16 vCPUs (AMD EPYC).", "Our DFT code, r²SCAN relaxation, 2 runs (10 atoms): 11 s (588 k-points, 4 steps) and 13 s (256 k-points, 6 steps) on 16 vCPUs (AMD EPYC).", "Our DFT code, r²SCAN single point with band energies (10 atoms, 294 k-points, bands at 149 k-points): 11 s on 16 vCPUs (AMD EPYC).", "Our DFT code, r²SCAN single point with density of states (10 atoms, 150 k-points, 1,200-point k-mesh for the density of states): 25 s on 4 vCPUs (AMD EPYC).", "Our DFT code, r²SCAN+SOC single point with density of states (10 atoms, 150 k-points, 1,200-point k-mesh for the density of states): 30 s on 16 vCPUs (AMD EPYC).", "Together these used 46 vCPU-minutes."]}}